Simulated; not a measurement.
{"formula": "Fe2Pd6Ga", "space_group": "Fmmm", "property": "magnetocrystalline anisotropy and orbital moments", "method": {"name": "r²SCAN with spin–orbit coupling, in the projected form, by second variation, summed by tetrahedra", "program": "dft", "known_error": "On 20 ferromagnetic metals in our tests, given their measured structures and orders, it had the measured easy direction for 16 and the anisotropy constant within a factor of two for 10, but another order can reverse its sign. r²SCAN has no unique form for spins that can tilt. On 60 random magnets with small cells, in the DFT code but with smearing, older PAW data and coarser k-meshes, the spin–orbit part in its multicollinear form, which we trust less, differed from the projected form's by a median of 21%, and had the other sign for 6. In the projected form, second variation came within 10% of self-consistent runs for 56 of the 58 of those that had both."}, "notes": ["The anisotropy field is 2K/M, the magnetic hardness is √(K/μ₀M²), and the bound on the energy product is for a coercivity as large as that field.", "The anisotropy is for 0 K, and includes the dipolar energy. We haven't tested the orbital moments against measurements.", "An element's sites are numbered as they come in the structure.", "The remaining notes are on the crystal's structure and ground state.", "r²SCAN puts the magnetic metals Cr, Fe and Co too low in energy beside many of their compounds, so one that has been made can seem unstable, most of all where that element is among its competing phases.", "r²SCAN can give a metal moments that are too large, or that the real one lacks, and can choose the wrong order."], "caution": "The crystal's structure or ground state is in some doubt; see the notes after the results.", "structure": {"cell": {"a": 4.141, "b": 10.053, "c": 12.447}, "sites": [["Fe", "8i", 0, 0, 0.333], ["Pd", "8h", 0, 0.3472, 0], ["Pd", "16m", 0, 0.1529, 0.167], ["Ga", "4a", 0, 0, 0]], "relaxed_in": "r²SCAN", "starting_structure": "a calculated one from the Alexandria database"}, "values": {"anisotropy_constant_MJ_per_m3": 0.11, "anisotropy_energy_meV_per_magnetic_atom": 0.046, "easy_axis": "c", "hard_axis": "b", "direction_is_clear_of_the_k_point_error": true, "anisotropy_field_T": 0.41, "magnetic_hardness_parameter": 0.54, "bound_on_the_energy_product_kJ_per_m3": 99, "spin_magnetisation_T": 0.71, "orbital_moments_μB": {"spins along c": {"Fe": 0.036, "Pd1": 0.013, "Pd2": 0.029}, "spins along a": {"Fe": 0.036, "Pd1": 0.022, "Pd2": 0.023}}}, "ground_state": {"method": "r²SCAN", "program": "dft", "energy_above_hull_meV_per_atom": 25, "magnetic_order": "ferromagnetic", "kind_of_order_is_decided_in_this_method": false}, "notes_on_the_results": {"notes": ["Spin–orbit coupling is added to the collinear state by second variation. In r²SCAN the spin moments within atomic spheres are Fe 3.42, Pd1 0.16, Pd2 0.22 μB.", "The easiest direction is c. Spins along a cost 0.046 meV per magnetic atom more, and along b, the hardest, 0.084. The barrier between the first two is K = 0.115 MJ/m³, to within about 0.028 from the k-points and how they are summed.", "In meV per magnetic atom, the energy along a less that along c is made of +0.059 from spin–orbit coupling in second variation with smearing, +0.001 from removing the smearing and −0.013 from the dipolar fields between the atoms (without a sample's shape). Half the change in each element's spin–orbit energy is Fe −0.020, Pd +0.078, Ga −0.001. That splits what two elements cause together equally between them, and would add up to the first part if second order were exact.", "Orbital moments are means over a site's atoms, projected on orthogonalised (Löwdin) atomic orbitals, in second variation, and positive where parallel to the atom's spin.", "The dipolar part is summed over the spin density of the run without spin–orbit coupling. It leaves out each atom's field on itself, taking an atom to be all the points that lie nearest to it.", "In its projected form, r²SCAN sees the spin density only along the direction that is being tested, so a tilt of the spins away from that direction has no exchange field.", "The finest k-mesh has 2,592 points. The directions' energies are summed on it by tetrahedra, which have no smearing but converge more slowly with the k-mesh. The density, the spin and orbital moments and the elements' shares have a Gaussian smearing of 0.1 eV. The PAW data and the cutoff, of 561 eV, are the defaults of the DFT code.", "The remaining notes are on the crystal's structure and ground state.", "The magnetic order is undecided, since the lowest states are too close to rank with confidence."]}, "run_times": {"this_property": ["r²SCAN single point (9 atoms, 324 k-points, spin-polarised): 32 s on 4 vCPUs (Intel Xeon).", "NumPy and SciPy, dipolar sum over the spin density: 5 s on 4 vCPUs (Intel Xeon).", "r²SCAN single point with force-theorem magnetic anisotropy, continued from the converged state (9 atoms, 324 k-points, 2,592-point k-mesh for the non-self-consistent bands, spin-polarised): 4.8 min on 4 vCPUs (Intel Xeon).", "Together these used 22 vCPU-minutes."]}}